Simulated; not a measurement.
{"formula": "Ti2Ni4GaAl", "space_group": "P4/mmm", "property": "electric field gradients and quadrupole couplings", "method": {"name": "r²SCAN", "program": "our DFT code", "known_error": "In our tests on 74 crystals, 83 quadrupole couplings of various elements lay typically 10% from the measured ones, and within 25% four times in five, though small ones can be far off."}, "notes": ["The gradients are for atoms at rest. Vzz is the tensor's principal value of largest size. A coupling is the size of eQVzz/h, for the isotope's tabulated quadrupole moment Q (Stone, IAEA, INDC(NDS)-0833, 2021). A site's number counts its element's sites in the structure's order.", "The gradient at Ni is less sure than the known error says. In our repeats of gradients over 0.3 × 10²¹ V/m² that passed our other checks, our DFT code's and VASP's sizes differed by over a quarter at 17 of 48 sites of Ni and 12 of 44 of Ir, against 4% of all others."], "caution": "Some of these results are doubtful; see the notes after them.", "structure": {"cell": {"a": 4.129, "c": 5.843}, "sites": [["Ti", "1a", 0, 0, 0], ["Ti", "1d", 0.5, 0.5, 0.5], ["Ni", "4i", 0, 0.5, 0.2474], ["Ga", "1b", 0, 0, 0.5], ["Al", "1c", 0.5, 0.5, 0]], "relaxed_in": "r²SCAN", "starting_structure": "a calculated one from the Open Quantum Materials Database"}, "values": {"sites": {"Ti1": {"Vzz_1e21_V_per_m2": 1.14, "asymmetry": 0.0, "isotope": "49Ti", "quadrupole_coupling_size_MHz": 6.79, "highest_NQR_line_MHz": 1.46}, "Ti2": {"Vzz_1e21_V_per_m2": -1.11, "asymmetry": 0.0, "isotope": "49Ti", "quadrupole_coupling_size_MHz": 6.63, "highest_NQR_line_MHz": 1.42}, "Ni": {"Vzz_1e21_V_per_m2": 0.03}, "Ga": {"Vzz_1e21_V_per_m2": 0.18, "asymmetry": 0.0, "isotope": "69Ga", "quadrupole_coupling_size_MHz": 0.738, "highest_NQR_line_MHz": 0.369}, "Al": {"Vzz_1e21_V_per_m2": -0.05, "asymmetry": 0.0, "Vzz_axis": "along c", "isotope": "27Al", "quadrupole_coupling_size_MHz": 0.182, "highest_NQR_line_MHz": 0.055}}}, "ground_state": {"method": "r²SCAN", "program": "our DFT code", "energy_above_hull_meV_per_atom": 0, "magnetic_order": "none"}, "notes_on_the_results": {"notes": ["By Löwdin's projections, Al's p orbital along the axis of Vzz holds 0.96 electrons, and the two across it 0.95 each on average. These counts move charge from anions to cations, so they compare only between sites with like neighbours, and to about 0.03 electron. In our tests an imbalance of under 0.2 electron followed the gradient poorly.", "At Ti1, Ti2, Ni and Ga, a coarser mesh of k-points may change the gradient by up to a quarter, or by 0.04 × 10²¹ V/m² where it is small.", "At Ni the asymmetry comes out as 0.10, and 61Ni's coupling and highest NQR line as 0.126 and 0.063 MHz. Only Vzz is given as a value, and it shows only that the gradient is near zero, since in a metal so small a one may be mostly the k-mesh's noise."]}, "run_times": {"this_property": ["Our DFT code, r²SCAN single point with electric field gradients (8 atoms, 3,920 k-points): 16 s on 16 vCPUs (AMD EPYC).", "Our DFT code, r²SCAN single point with electric field gradients (8 atoms, 1,792 k-points): 30 s on 4 vCPUs (AMD EPYC).", "Our DFT code, r²SCAN single point (8 atoms, 864 k-points): 20 s on 4 vCPUs (AMD EPYC).", "Together these used 7.6 vCPU-minutes."]}}